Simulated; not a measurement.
{"reaction": "Ru(iPr-fmd)3 → Ru(iPr-fmd)2 + iPr-fmd", "what": "Loss of iPr-fmd from tris(N,N'-diisopropylformamidinato)ruthenium as a radical, in the gas", "ligands": {"iPr-fmd": "N,N'-diisopropylformamidinato"}, "about": "Each species is calculated as one uncharged molecule in vacuum, in its lowest form found, whatever its form in a real solid, liquid or vapour. Molecules are chosen to fill series, and some have never been made.", "series": ["Loss of iPr-fmd from M(iPr-fmd)3 as a radical, in the gas", "Loss of X from RuX3 as a radical, in the gas"], "method": {"program": "The DFT code, in Gaussian basis sets, with all electrons and scalar relativity (X2C).", "structures": "Shapes, conformers and spins were searched with the learned potential OrbMol-v2. The lowest few of each spin were then relaxed in PBE0-D3(BJ), which also gave the harmonic vibrations. That used x2c-TZVPPall on C and H, and the energies' basis on other atoms.", "energies": "Single points on those structures, each with a search for lower electronic states, in x2c-TZVPPall (quadruple zeta from K on) with added diffuse functions, and with no counterpoise correction. Open shells are unrestricted, and so is a singlet where that lowers it. Each species has the spin that is lowest in ωB97M-V, which is the main method. ωB97M(2) is a double hybrid. Its second-order term can fail badly for a partly filled d shell, above all in the first row.", "thermal_terms": "An ideal gas at 1 bar, of rigid rotors with PBE0-D3(BJ)'s unscaled harmonic vibrations. The entropy of modes under about 100 cm⁻¹ is damped by Grimme's formula. Only one conformer counts, so entropies and free energies of floppy molecules are rough. All the methods share these terms, and the spin–orbit shift.", "charges_and_bond_orders": "Intrinsic charges and spin populations come from the DFT code's own form of intrinsic atomic orbitals, and bond orders are Wiberg–Mayer indices in similar orbitals.", "spin_orbit_coupling": "Its shift is that of self-consistent two-component PBE0, in a triple-zeta basis with spin–orbit core potentials on heavy atoms. A light degenerate radical has its first-order lowering instead, and a free F, Cl or Br atom has its hydride's shift plus that lowering (an atom's from the DFT code's built-in PBE atom)."}, "check_against_measurements": "This reaction counts as unchecked, as the check had too few cases like it. On 30 measured transition metals' bond enthalpies (nearly all to F, Cl or methyl, and none of them to Zr or Hf), ωB97M-V is off by a mean of 18 kJ/mol (4.8%), and passes the marks that were set beforehand.", "check_of_the_search": "Of 139 random reactions that were searched again, with 2.5 times the effort and other random starts, 0 of 263 species and 2 of 32 saddles came out over 4 kJ/mol lower. The largest fall in a barrier was 41 kJ/mol (13%). The reaction enthalpies moved by a mean of 0.1 kJ/mol (0.04%). That leaves out 1 whose repeat hadn't ended.", "products_less_reactants": {"enthalpy_at_298_K_kJ_per_mol": {"ωB97M-V": 279.2, "PBE0-D3(BJ)": 271.2, "r²SCAN-D4": 279.7, "ωB97M(2)": 306.1}, "agreement": "The 4 values agree on its sign. They span 35 kJ/mol, or 13% of ωB97M-V's.", "its_parts_kJ_per_mol": {"ωB97M-V electronic energy": 289.3, "spin–orbit shift": 0.1, "PBE0-D3(BJ) zero-point energy": -12.8, "heating to 298 K": 2.6}, "PBE0-D3(BJ)_entropy_at_298_K_J_per_mol_K": 245, "ωB97M-V_Gibbs_energy_at_1_bar_kJ_per_mol": {"298 K": 206, "500 K": 156, "700 K": 107}, "D3(BJ)_dispersion's_part_of_PBE0's_value_kJ_per_mol": 60.5}, "the_broken_bond_in_PBE0-D3(BJ)": {"ligand": "iPr-fmd", "binds": "by 2 of its 2 possible donor atoms", "distances_Å": {"Ru–N": [2.092, 2.094]}, "sum_of_those_bonds'_orders": 0.95, "ligand's_intrinsic_charge_e": -0.35, "ligand's_Bader_charge_e": -0.48, "electronic_energy_to_part_the_unrelaxed_fragments_kJ_per_mol": 438, "their_relaxation_afterwards_kJ_per_mol": {"the rest": -128, "the ligand": -29}}, "ceilings_on_the_rate": {"method": "A rough ceiling, as no path was searched: the equilibrium constant, times the rate at which the two products would rejoin if every collision of hard spheres 5 Å across did so, and at most kT/h. A barrier to rejoining, a change of spin or the need to line up makes the real rate lower, perhaps by powers of ten. It's the forward rate alone, in the high-pressure limit, so a small molecule at a reactor's pressure can be far slower, and a surface far faster. The rates aren't checked against measurements, and an error of 10 kJ/mol changes one 8-fold at 300 °C. The methods share their entropies, whose error can be tenfold too, and isn't in the spread.", "200 °C": {"log10_of_the_rate_per_s": {"ωB97M-V": -8.4, "PBE0-D3(BJ)": -7.5, "r²SCAN-D4": -8.4, "ωB97M(2)": -11.3}, "spread_across_methods_in_powers_of_ten": 3.9, "in_ωB97M-V": {"set_by": "the products' parting", "ΔH_kJ_per_mol": 277, "log10_of_the_prefactor_of_exp(−ΔH/RT)_per_s": 22.3}}, "300 °C": {"log10_of_the_rate_per_s": {"ωB97M-V": -3.0, "PBE0-D3(BJ)": -2.3, "r²SCAN-D4": -3.1, "ωB97M(2)": -5.5}, "spread_across_methods_in_powers_of_ten": 3.2, "in_ωB97M-V": {"set_by": "the products' parting", "ΔH_kJ_per_mol": 276, "log10_of_the_prefactor_of_exp(−ΔH/RT)_per_s": 22.2}}, "400 °C": {"log10_of_the_rate_per_s": {"ωB97M-V": 0.7, "PBE0-D3(BJ)": 1.4, "r²SCAN-D4": 0.7, "ωB97M(2)": -1.4}, "spread_across_methods_in_powers_of_ten": 2.7, "in_ωB97M-V": {"set_by": "the products' parting", "ΔH_kJ_per_mol": 275, "log10_of_the_prefactor_of_exp(−ΔH/RT)_per_s": 22.1}}}, "species": [{"species": "Ru(iPr-fmd)3", "name": "tris(N,N'-diisopropylformamidinato)ruthenium", "formula": "C21H45N6Ru", "spin": "doublet", "⟨S²⟩_in_ωB97M-V": 0.753, "spins_tried": ["doublet", "quartet", "sextet"], "starts_relaxed": {"by the learned potential": 62, "by DFT, until clearly higher": 5}, "in_PBE0-D3(BJ)": {"bonds_to_the_centre": [{"ligand": "iPr-fmd", "count": 3, "binds": "by 2 of its 2 possible donor atoms", "distances_Å": {"Ru–N": [2.084, 2.084]}, "sum_of_those_bonds'_orders": 0.96, "ligand's_intrinsic_charge_e": -0.33}], "angles_degrees": {"N–Ru–N": [63, 91, 102, 103, 104, 105, 106, 162, 163]}, "centre's_charge_e": {"intrinsic": 1.01, "Bader": 1.41}, "centre's_intrinsic_spin_population": 0.88, "dipole_moment_D": 0.52, "highest_filled_level_eV": -4.91, "orbital_gap_eV": 3.26, "zero_point_energy_kJ_per_mol": 1710.0, "entropy_at_298_K_J_per_mol_K": 879, "strongest_harmonic_infrared_bands_[cm⁻¹,km/mol]": [[1201, 164], [1224, 176], [1613, 309], [1638, 748], [3129, 296]], "atoms_Å": "Ru 0.000 0.000 0.000; C -2.142 1.790 2.653; C -2.620 0.490 2.017; C -3.714 0.768 0.998; N -1.514 -0.205 1.417; C -1.007 -1.322 1.881; N 0.065 -1.690 1.218; C 0.831 -2.867 1.529; C 2.281 -2.514 1.826; C 0.756 -3.877 0.392; H -2.973 2.340 3.098; H -1.399 1.595 3.427; H -1.679 2.421 1.890; H -3.033 -0.152 2.810; H -4.526 1.343 1.449; H -3.304 1.340 0.164; H -4.128 -0.159 0.603; H -1.422 -1.879 2.730; H 0.391 -3.326 2.427; H 2.713 -1.994 0.970; H 2.866 -3.415 2.019; H 2.354 -1.858 2.691; H 1.183 -3.443 -0.515; H -0.277 -4.157 0.183; H 1.318 -4.781 0.635; C -1.089 -2.512 -2.908; C -2.047 -1.601 -2.152; C -2.840 -2.393 -1.126; N -1.334 -0.515 -1.530; C -1.423 0.723 -1.943; N -0.694 1.549 -1.224; C -0.572 2.950 -1.557; C 0.624 3.553 -0.848; C -1.844 3.716 -1.210; H -1.631 -3.319 -3.406; H -0.375 -2.958 -2.215; H -0.532 -1.953 -3.661; H -2.750 -1.167 -2.878; H -3.339 -3.243 -1.595; H -2.169 -2.767 -0.351; H -3.593 -1.770 -0.646; H -2.031 1.029 -2.804; H -0.406 3.044 -2.641; H 0.503 3.463 0.233; H 0.725 4.611 -1.097; H 1.544 3.039 -1.124; H -2.712 3.289 -1.716; H -2.027 3.674 -0.135; H -1.760 4.765 -1.505; C 1.547 0.786 3.538; C 1.709 1.659 2.302; C 3.027 2.414 2.343; N 1.522 0.896 1.095; C 2.391 0.754 0.122; N 1.882 0.099 -0.897; C 2.603 -0.100 -2.126; C 1.899 0.581 -3.292; C 2.792 -1.584 -2.403; H 1.492 1.402 4.439; H 0.640 0.188 3.466; H 2.396 0.107 3.640; H 0.902 2.404 2.329; H 3.131 3.091 1.493; H 3.877 1.727 2.344; H 3.081 3.008 3.256; H 3.412 1.147 0.127; H 3.598 0.357 -2.008; H 1.797 1.652 -3.117; H 0.898 0.163 -3.413; H 2.454 0.429 -4.220; H 3.356 -1.742 -3.325; H 1.820 -2.068 -2.510; H 3.325 -2.067 -1.583"}}, {"species": "Ru(iPr-fmd)2", "name": "bis(N,N'-diisopropylformamidinato)ruthenium", "formula": "C14H30N4Ru", "spin": "triplet", "⟨S²⟩_in_ωB97M-V": 2.007, "spins_tried": ["singlet", "triplet", "quintet"], "electronic_energies_of_other_low_spins_over_this_one_kJ_per_mol": {"broken-symmetry singlet (a mixture of spins, with ⟨S²⟩ = 0.89 in ωB97M-V)": {"ωB97M-V": 31.6, "PBE0-D3(BJ)": 28.1, "r²SCAN-D4": 24.3, "ωB97M(2)": 27.5}}, "starts_relaxed": {"by the learned potential": 106, "by DFT, until clearly higher": 6}, "in_PBE0-D3(BJ)": {"bonds_to_the_centre": [{"ligand": "iPr-fmd", "count": 2, "binds": "by 2 of its 2 possible donor atoms", "distances_Å": {"Ru–N": [2.078, 2.078]}, "sum_of_those_bonds'_orders": 0.97, "ligand's_intrinsic_charge_e": -0.34}], "angles_degrees": {"N–Ru–N": [64, 116, 180]}, "centre's_charge_e": {"intrinsic": 0.68, "Bader": 0.98}, "centre's_intrinsic_spin_population": 1.86, "dipole_moment_D": 0.0, "highest_filled_level_eV": -5.05, "orbital_gap_eV": 3.63, "zero_point_energy_kJ_per_mol": 1137.2, "entropy_at_298_K_J_per_mol_K": 682, "strongest_harmonic_infrared_bands_[cm⁻¹,km/mol]": [[1227, 202], [1381, 149], [1622, 823], [3006, 210], [3135, 269]], "atoms_Å": "Ru 0.000 0.000 0.000; C -3.619 -1.153 0.303; C -2.846 -0.821 1.572; C -2.508 -2.069 2.366; N -1.646 -0.073 1.266; C -1.667 1.240 1.299; N -0.574 1.811 0.843; C -0.533 3.245 0.658; C -0.903 3.621 -0.770; C 0.827 3.793 1.049; H -4.505 -1.751 0.527; H -3.936 -0.241 -0.206; H -2.985 -1.713 -0.387; H -3.482 -0.180 2.200; H -3.415 -2.602 2.656; H -1.895 -2.745 1.768; H -1.948 -1.814 3.267; H -2.541 1.815 1.642; H -1.283 3.685 1.331; H -0.233 3.126 -1.475; H -0.835 4.700 -0.924; H -1.920 3.301 -1.003; H 1.600 3.397 0.388; H 1.079 3.508 2.071; H 0.842 4.882 0.974; C 2.507 2.069 -2.367; C 2.846 0.821 -1.573; C 3.619 1.154 -0.304; N 1.646 0.074 -1.266; C 1.667 -1.240 -1.298; N 0.574 -1.810 -0.844; C 0.532 -3.245 -0.660; C -0.827 -3.792 -1.051; C 0.902 -3.621 0.769; H 3.414 2.602 -2.658; H 1.894 2.744 -1.770; H 1.948 1.813 -3.268; H 3.482 0.180 -2.201; H 4.505 1.752 -0.528; H 2.986 1.714 0.386; H 3.937 0.243 0.206; H 2.542 -1.815 -1.639; H 1.283 -3.685 -1.333; H -1.600 -3.397 -0.391; H -0.843 -4.881 -0.976; H -1.079 -3.507 -2.073; H 1.919 -3.302 1.002; H 0.231 -3.126 1.473; H 0.833 -4.700 0.922"}}, {"species": "iPr-fmd", "name": "the neutral radical of the N,N'-diisopropylformamidinato ligand", "formula": "C7H15N2", "smiles": "CC(C)[N]C=NC(C)C", "spin": "doublet", "⟨S²⟩_in_ωB97M-V": 0.785}], "run_times": ["search over shapes, conformers and spins, with the learned potential OrbMol-v2, 3 runs (24 to 73 atoms): 85 to 2,450 s each on 4 vCPUs (AMD EPYC).", "PBE0-D3(BJ) relaxations and vibrations, in the DFT code (73 atoms): 394 s on one H200.", "single points in four functionals, with PBE0's charges and bond orders, in the DFT code (73 atoms): 109 s on one H200.", "PBE0-D3(BJ) relaxations and vibrations, in the DFT code (49 atoms): 5,894 s on 32 vCPUs (AMD EPYC).", "single points in four functionals, with PBE0's charges and bond orders, in the DFT code, 2 runs (49 atoms): 672 to 865 s each on 32 vCPUs (AMD EPYC).", "PBE0-D3(BJ) relaxations and vibrations, in the DFT code (24 atoms): 159 s on 8 vCPUs (AMD EPYC).", "single points in four functionals, with PBE0's charges and bond orders, in the DFT code (24 atoms): 88 s on 8 vCPUs (AMD EPYC).", "PBE0 single points without and with spin–orbit coupling, in the DFT code (73 atoms): 668 s on 32 vCPUs (AMD EPYC).", "PBE0 single points without and with spin–orbit coupling, in the DFT code (49 atoms): 668 s on 16 vCPUs (AMD EPYC).", "PBE0 single points without and with spin–orbit coupling, in the DFT code (24 atoms): 175 s on 8 vCPUs (AMD EPYC).", "PBE0-D3(BJ) single points of the two unrelaxed fragments, in the DFT code (49 atoms): 45 s on 32 vCPUs (AMD EPYC)."]}